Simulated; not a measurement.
{"series": "Loss of OSiMe3 from M(NMe2)3(OSiMe3) as a radical, in the gas", "what_changes": "the central atom, M", "about": "These values are gathered from the members' own records, and the series may have further members that aren't given here. A pair of members is compared in the methods that have both. The methods disagree on it if two put it in opposite orders, each by more than any stated margin, and it's otherwise too close to tell if one is within that margin. Signs are counted likewise. A percentage is null where the mean size is within the margin. Agreement between methods doesn't show that they're right.", "quantities": [{"quantity": "the reaction's enthalpy at 298 K, in kJ/mol", "methods_and_checks": [{"for": ["Ti(NMe2)3(OSiMe3)", "Hf(NMe2)3(OSiMe3)"], "about": "Single points, in Gaussian bases, on PBE0-D3(BJ) structures, with shared vibrational and spin–orbit terms. CCSD(T) is in a triple-zeta basis, with MP2's correction to quadruple zeta. A member may never have been made. The check that follows covers only the members that are marked as within it. On 30 measured transition metals' bond enthalpies (nearly all to F, Cl or methyl, and none of them to Zr or Hf), ωB97M-V is off by a mean of 18 kJ/mol (4.8%), and passes the marks that were set beforehand."}, {"for": ["Si(NMe2)3(OSiMe3)"], "about": "Single points, in Gaussian bases, on PBE0-D3(BJ) structures, with shared vibrational and spin–orbit terms. CCSD(T) is in a triple-zeta basis, with MP2's correction to quadruple zeta. A member may never have been made. The check that follows covers only the members that are marked as within it. On 36 measured main-group bond enthalpies (nearly all to H, halogens or alkyls, and none of them to Ga or In), ωB97M-V is off by a mean of 10 kJ/mol (3.1%), and passes the marks that were set beforehand."}], "members": [{"member": "Ti(NMe2)3(OSiMe3)", "note": "ωB97M-V's reaction energy is 37 kJ/mol below CCSD(T)'s 551 (both electronic), so the main value is unsure.", "ωB97M-V": 505.1, "PBE0-D3(BJ)": 501.5, "r²SCAN-D4": 515.0, "ωB97M(2)": 531.1, "CCSD(T)": 542.2}, {"member": "Hf(NMe2)3(OSiMe3)", "ωB97M-V": 590.5, "PBE0-D3(BJ)": 566.6, "r²SCAN-D4": 561.5, "ωB97M(2)": 593.6, "CCSD(T)": 600.0}, {"member": "Si(NMe2)3(OSiMe3)", "ωB97M-V": 594.3, "PBE0-D3(BJ)": 560.5, "r²SCAN-D4": 550.2, "ωB97M(2)": 591.0, "CCSD(T)": 595.0}], "agreement": {"margin": 4.0, "all methods": {"on_each_member's_sign": {"agree": 3, "disagree": 0}, "on_each_pair's_order": {"agree": 2, "disagree": 0, "too_close_to_tell": 1}}, "PBE0-D3(BJ) against ωB97M-V": {"on_each_member's_sign": {"agree": 3, "disagree": 0}, "on_each_pair's_order": {"agree": 2, "disagree": 0, "too_close_to_tell": 1}, "mean_difference": -20.4, "mean_absolute_difference_as_percent_of_the_mean_size": 3.6, "mean_absolute_difference_in_changes_between_members_as_percent_of_their_mean_size": 33.9}, "r²SCAN-D4 against ωB97M-V": {"on_each_member's_sign": {"agree": 3, "disagree": 0}, "on_each_pair's_order": {"agree": 2, "disagree": 0, "too_close_to_tell": 1}, "mean_difference": -21.1, "mean_absolute_difference_as_percent_of_the_mean_size": 4.9, "mean_absolute_difference_in_changes_between_members_as_percent_of_their_mean_size": 60.5}, "ωB97M(2) against ωB97M-V": {"on_each_member's_sign": {"agree": 3, "disagree": 0}, "on_each_pair's_order": {"agree": 2, "disagree": 0, "too_close_to_tell": 1}, "mean_difference": 8.6, "mean_absolute_difference_as_percent_of_the_mean_size": 1.9, "mean_absolute_difference_in_changes_between_members_as_percent_of_their_mean_size": 32.8}, "CCSD(T) against ωB97M-V": {"on_each_member's_sign": {"agree": 3, "disagree": 0}, "on_each_pair's_order": {"agree": 2, "disagree": 0, "too_close_to_tell": 1}, "mean_difference": 15.8, "mean_absolute_difference_as_percent_of_the_mean_size": 2.8, "mean_absolute_difference_in_changes_between_members_as_percent_of_their_mean_size": 40.8}}}, {"quantity": "the length of the bond that breaks, in Å", "methods_and_checks": ["Relaxed in PBE0-D3(BJ), in the DFT code. On 33 measured gas-phase bond lengths, PBE0-D3(BJ) is off by a mean of 0.009 Å (0.5%), and passes the marks that were set beforehand."], "members": [{"member": "Ti(NMe2)3(OSiMe3)", "PBE0-D3(BJ)": 1.826}, {"member": "Hf(NMe2)3(OSiMe3)", "PBE0-D3(BJ)": 1.95}, {"member": "Si(NMe2)3(OSiMe3)", "PBE0-D3(BJ)": 1.634}]}]}